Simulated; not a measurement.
{"formula": "CuS2Br", "space_group": "P2_1/c", "property": "spin–orbit splittings at the band edges", "method": {"name": "r²SCAN with spin–orbit coupling", "program": "dft", "known_error": "In our tests on 11 semiconductors with no atom heavier than tellurium, r²SCAN's split-off energies were typically 5% under the measured ones (in Carrier and Wei, arXiv:cond-mat/0403409), while its gaps are usually too narrow, and its spin splittings have had only one test against measurement (Sakano et al., arXiv:1205.3005)."}, "notes": ["The bands, and so the gap, were made self-consistent with spin–orbit coupling, with no atom moved.", "The crystal has an inversion, which with time reversal keeps every level twofold, so no band's spins are split.", "Coordinates of k are in the reciprocal axes of the conventional cell.", "The remaining notes are on the crystal's structure and ground state.", "r²SCAN+rVV10 puts Cu's and Ag's filled d levels too high, so such a compound's gap is typically 0.6 to 1.1 eV too narrow, and can close."], "structure": {"cell": {"a": 7.493, "b": 4.736, "c": 12.11, "beta": 120.38}, "sites": [["Cu", "4e", 0.1885, 0.2183, 0.2476], ["S", "4e", 0.3096, 0.533, 0.1661], ["S", "4e", 0.4413, 0.5984, 0.8307], ["Br", "4e", 0.1229, 0.0327, 0.8969]], "relaxed_in": "r²SCAN+rVV10", "starting_structure": "a guess, made by putting other elements into another crystal's structure, and relaxing or resizing it with learned potentials"}, "values": {"r²SCAN_gap_without_the_coupling_eV": 1.1, "r²SCAN_gap_with_the_coupling_eV": 1.09, "valence_top_at": "near k = (0.42, 0, −0.42)", "conduction_bottom_at": "Γ", "valence_spin_splitting_meV": 0, "valence_spin_splitting_coefficient_α_eV_Å": 0, "conduction_spin_splitting_meV": 0, "conduction_spin_splitting_coefficient_α_eV_Å": 0}, "ground_state": {"method": "r²SCAN+rVV10", "program": "dft", "energy_above_hull_meV_per_atom": 0, "magnetic_order": "none"}, "notes_on_the_results": {"notes": ["Without the coupling, neither edge is a threefold level that lies clear of the other bands, so no split-off energy is given."]}, "run_times": {"this_property": ["r²SCAN single point (16 atoms, 24 k-points): 15 s on 4 vCPUs (Intel Xeon).", "r²SCAN single point (16 atoms, 100 k-points): 6 s on 16 vCPUs (AMD EPYC).", "r²SCAN single point with band energies, 2 runs (16 atoms, 24 k-points): 8 s (bands at 69 k-points) and 8 s (bands at 40 k-points) on 16 vCPUs (AMD EPYC).", "r²SCAN single point with band energies (16 atoms, 24 k-points, bands at 22 k-points): 22 s on 4 vCPUs (Intel Xeon).", "r²SCAN+SOC single point with band energies (16 atoms, 24 k-points, with a search for the band edges over many further k-points): 33 s on 16 vCPUs (Intel Xeon).", "Together these used 17 vCPU-minutes."]}}